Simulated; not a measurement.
{"formula": "Ca2Zn5Al3", "space_group": "P-4m2", "property": "Bader charges", "method": {"name": "r²SCAN, with Bader's analysis of the density", "program": "our DFT code", "known_error": "In our tests on over 100 crystals, our DFT code's and VASP's mean charges of an element differed by 0.01 e in the median, and by about 0.3 e at most, in perchlorates, where our DFT code's match a calculation with all the electrons."}, "notes": ["Sites are numbered by element in the order of the structure's list, and are given only where an element's atoms differ by 0.05 e or more.", "A Bader charge is not an oxidation state: in a salt it's usually smaller, and in an alloy it also counts how the atoms share the space.", "Our own script averages the atoms' charges, and gives any maximum of the density on a bond between two like atoms of a non-metal or metalloid to those atoms.", "Electrons between the atoms, as in an electride, count as an atom's unless the density has a maximum there."], "structure": {"cell": {"a": 4.223, "c": 10.811}, "sites": [["Ca", "2g", 0, 0.5, 0.2403], ["Zn", "1a", 0, 0, 0], ["Zn", "1b", 0.5, 0.5, 0], ["Zn", "1c", 0.5, 0.5, 0.5], ["Zn", "2g", 0, 0.5, 0.8735], ["Al", "1d", 0, 0, 0.5], ["Al", "2g", 0, 0.5, 0.6436]], "relaxed_in": "r²SCAN", "starting_structure": "a calculated one from the Alexandria database"}, "values": {"mean_charges_e": {"Ca": 1.38, "Zn": -0.57, "Al": 0.03}, "charges_of_unlike_sites_e": {"Zn1": -0.24, "Zn2": -0.23, "Zn3": -0.81, "Zn4": -0.79}, "mean_basin_volumes_Å3": {"Ca": 14.6, "Zn": 20.8, "Al": 19.9}}, "ground_state": {"method": "r²SCAN", "program": "our DFT code", "energy_above_hull_meV_per_atom": 76, "magnetic_order": "none"}, "run_times": {"this_property": ["Our DFT code, r²SCAN single point with Bader charges (10 atoms, 432 k-points): 38 s on 4 vCPUs (Intel Xeon)."]}}